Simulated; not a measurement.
{"material": "amorphous Ge₂₀S₅₃.₆Se₂₆.₄", "family": "chalcogenide glasses", "design": {"Ge": 20, "As": 0, "Sb": 0, "Si": 0, "Ga": 0, "chalcogens": {"S": 67, "Se": 33}}, "nominal_atomic_percent": {"Ge": 20, "S": 53.6, "Se": 26.4}, "method": "A learned potential (a NEP fitted to r²SCAN-D3) cooled 16 melts of about 400 atoms from 1400 K at 0.5 K/ps in LAMMPS. The melts were cooled under 0.1 GPa, which was then released. The densities and neighbours are the potential's, at 300 K, over the 16 that stayed amorphous. The mean coordination counts an atom's neighbours, which lie within 1.18 times the sum of the covalent radii. The neighbours are counted in the same way. The rest are means over small cells, which the potential quenched faster. r²SCAN-D3 in the DFT code relaxed the atoms without spin, in a cell whose volume the potential had set, and HSE06 was run on the result. A gap lies between a cell's highest filled and lowest empty levels at Γ. The gap without tail states leaves about four orbitals per hundred atoms out of each band. The formation energy is from the elements' crystals, with no correction. The quench is many orders of magnitude faster than any real melt's, and the glass has no hydrogen or pores, so a deposited film may be denser or lighter. This composition may crystallise or unmix when it is really melted. In tests r²SCAN-D3 lowered the potential's resting cells by 20 to 75 meV/atom, so the potential's structures are approximate.", "check_against_measurements": {"summary": "This method's density was compared with 44 bulk chalcogenide glasses. It was 5% low on average and 12% low at worst, and a change between any two was off by 4.4% (root mean square). Between like glasses of one series it did no better than keeping the volume of an atom constant. The error follows the composition, for a reason that is unchecked. Ge–As–Se glasses with at most 25% Ge and at least 60% Se were 6 to 10% too light and GeS₂ 12%, while selenides with 33 to 40% Ge were within 2%, glasses with Ga within about 3%, and tellurides 0 to 5% too light. The number density is the same quantity over the known mean mass, so it has the same errors. No deposited film was compared, and nor was any gap, formation energy or coordination number.", "properties": {"density": {"bar": "met", "least_change_taken_as_resolved": "13%"}, "number density": {"bar": "met", "least_change_taken_as_resolved": "13%"}}}, "density_g_per_cm3": {"mean": 2.846, "standard_error": 0.008}, "atoms_per_nm3": {"mean": 32.605, "standard_error": 0.088}, "mean_coordination": {"mean": 2.406, "standard_error": 0.001}, "formation_energy_ev_per_atom": {"mean": -0.125, "standard_error": 0.004}, "r2scan_gap_ev": {"mean": 1.61, "standard_error": 0.212}, "r2scan_gap_without_tail_states_ev": {"mean": 2.165, "standard_error": 0.064}, "hse06_gap_ev": {"mean": 2.257, "standard_error": 0.247}, "hse06_gap_without_tail_states_ev": {"mean": 2.88, "standard_error": 0.07}, "each_glass_density_g_per_cm3": [2.858, 2.836, 2.822, 2.861, 2.86, 2.858, 2.902, 2.819, 2.879, 2.823, 2.84, 2.79, 2.792, 2.843, 2.867, 2.879], "neighbours": {"Ge": {"Ge": {"number": 0.023, "distance_angstrom": 2.8}, "S": {"number": 2.945, "distance_angstrom": 2.245}, "Se": {"number": 1.053, "distance_angstrom": 2.378}}, "S": {"Ge": {"number": 1.099, "distance_angstrom": 2.245}, "S": {"number": 0.534, "distance_angstrom": 2.055}, "Se": {"number": 0.367, "distance_angstrom": 2.223}}, "Se": {"Ge": {"number": 0.798, "distance_angstrom": 2.378}, "S": {"number": 0.746, "distance_angstrom": 2.223}, "Se": {"number": 0.463, "distance_angstrom": 2.376}}}, "small_cells": {"asked": 6, "relaxed": 6, "with_hse06": 6, "whose_relaxation_ended_early": 0, "with_crystalline_order": 0}, "run_times": ["a learned potential's quench at 0.5 K/ps in LAMMPS, 4 melts to a run, 4 runs (399 to 401 atoms): 4,703 to 6,711 s each on 4 vCPUs (AMD EPYC).", "a learned potential's quench of 6 small cells in LAMMPS (80 atoms): 237 s on 4 vCPUs (AMD EPYC).", "r²SCAN-D3 relaxation, 6 runs (79 to 80 atoms): 80 to 629 s each on 16 vCPUs (AMD EPYC, Intel Xeon).", "r²SCAN-D3 single point, 6 runs (79 to 80 atoms): 7 to 23 s each on 16 vCPUs (AMD EPYC, Intel Xeon).", "HSE06 single point, 6 runs (79 to 80 atoms): 24 to 64 s each on 16 vCPUs (AMD EPYC, Intel Xeon)."]}